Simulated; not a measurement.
{"fragment": "MoF2", "formula": "MoF2", "face": "β-Mo₂N(001)", "about": "Part of a network of reactions for the thermal atomic layer deposition of Mo2N on itself. The slab was cut from the crystal at rev-vdW-DF2's lattice (a = 4.244, c = 7.987 Å), and is 10.3 Å thick, with its lowest 67% of atoms held and Mo and N outermost. In rev-vdW-DF2 it had the lowest surface energy of 12 endings with the film's own formula, of 8 low-index faces that aren't polar, each in its smallest cell. In rev-vdW-DF2's tests of this slab with Cl, CO and an adatom, a finer k-mesh than the energies' moved an energy of adsorption by up to 0.03 eV (1.3%), a wider cell (where the site was the same) by 0.01 eV (0.4%), and more held layers by 0.01 eV (0.6%), where the percentages are of those energies' mean size. In rev-vdW-DF2 3.5% of the bulk crystal's phonon modes are imaginary, down to 125i cm⁻¹, so it may distort, though this slab didn't. By that functional's static energies this ending would take up more N wherever the film is stable, so a lone fragment here binds to a face that would probably be partly covered. Vibrations are taken on a rigid slab, so by the reduced mass the stretch of a bond to one of its N, other than H's, can be a quarter or more too low. The film is taken to be this form of the crystal, though it may grow in another, or be amorphous.", "method": "Plane-wave PAW DFT. rev-vdW-DF2 made the structures and vibrations, from starts that learned potentials proposed, and r²SCAN+rVV10, optB88-vdW and RPBE are single points on those structures. optB88-vdW is close kin to rev-vdW-DF2, so their agreement shows little, and RPBE has no dispersion, so it binds large fragments too weakly. A star marks what is adsorbed. Each fragment is alone in its cell on a clean face, where a film that grows is crowded and rough. Energies are electronic, with no zero-point energy unless they say so. The slab is Mo72N36, with its lowest 72 atoms held, in a cell of 1.08 nm² by 27.5 Å, with a dipole correction. Its k-mesh is 2×2 shifted for structures and 3×3 shifted for energies, which are extrapolated from a Gaussian smearing of 0.2 eV. Each energy had a search for lower electronic states. rev-vdW-DF2's also tested for a magnet, and the other methods have spin only where it found one. Free molecules and solids were relaxed in rev-vdW-DF2 too, in cells and meshes of their own, and each method has one cutoff for them and the slab. Atoms count as bonded within 1.22 times the sum of their covalent radii plus 0.1 Å, and hollows of different stacking aren't told apart. Wavenumbers are with the slab held still, so by the reduced mass the stretch of a bond to one of its atoms is too low, by up to about half where that atom is much the lighter.", "search": "The learned potential PET-MAD relaxed 112 starts, which were made by docking it at random sites. It then tried 64 changes to the lowest. Another learned potential relaxed 144 more starts. DFT relaxed 4 of the proposed structures.", "known_errors": ["Against 9 binding energies of H, O and small molecules on Ru, Rh and Ir, derived from measurements, the mean absolute error was 0.33 eV (29% of the mean size) in rev-vdW-DF2, 0.49 (43%) in r²SCAN+rVV10, 0.33 (29%) in optB88-vdW and 0.29 (25%) in RPBE. In rev-vdW-DF2, all of them were too strong. RPBE's error is mostly that of NH₃ and two alkanes, which it binds too weakly or not at all. In rev-vdW-DF2, 7 differences between them of over 0.2 eV (0.61 on average) were 25% off, and 100% had the right sign. So rev-vdW-DF2 missed our pass mark (0.2 eV and 25%, with differences under 50% off and 85% right in sign). Trends between faces are barely tested. No measured case had a halogen, a precursor or a large ligand, or was on Mo or a compound.", "In all 26 whole reactions that were checked against tabulated enthalpies (of metal halides, carbonyls and RuO₄), all four methods put the way from the gaseous precursor to the film too far uphill, by a mean 1.6 to 1.9 eV a molecule (47% to 57% of the mean size). Their spread doesn't show this error, and how it's shared among the steps is unknown.", "A random 75 early fragments were searched again, about three times as hard and from another seed. In rev-vdW-DF2 that found a state over 0.1 eV lower (3% of a mean formation energy) in 6 of them, by at most 0.8 eV. The larger ones among them had had about 50 to 65 starts on PET-MAD, where later ones have 112."], "first_starts_that_became_something_else_on_PET-MAD": {"MoF* + F*": 4}, "formation_energy_eV": {"reaction": "Mo(solid) + 2 HF(g) → MoF2* + H2(g)", "rev-vdW-DF2": -1.83, "r²SCAN+rVV10": -2.09, "optB88-vdW": -2.11, "RPBE": -1.15, "range": "0.96 eV, 53% of their mean size (0.28 eV without RPBE)", "signs": "agree"}, "in_rev-vdW-DF2": {"bonded": "Mo to 4 Mo; F to 1 Mo (×2)", "bonds_to_the_slab_Å": {"Mo1–Mo(s)": [2.3, 2.77, 2.77, 2.98], "F2–Mo(s)": [2.15], "F3–Mo(s)": [2.15]}, "own_bonds_Å": {"Mo1–F2": 2.02, "Mo1–F3": 2.02}, "bader_charge_e": -0.69, "bader_charges_e": {"Mo1": 0.7, "F2": -0.69, "F3": -0.7}, "work_function_eV": {"clean": 4.15, "with_it": 4.16}, "d_band_centre_of_the_bonded_atoms_when_clean_eV": -0.3, "largest_move_of_a_slab_atom_Å": 0.3, "wavenumbers_cm-1": "110 114 180 200 219 292 296 463 498", "poses_and_their_eV_above_it_on_the_structures_mesh": [["Mo to 4 Mo; F to 1 Mo (×2)", 0.0], ["Mo to 4 Mo; F to 1 Mo (×2)", 0.05], ["Mo to 4 Mo; F to 1 Mo", 0.35]], "structure_Å": "Mo1 0.00 0.00 1.55; F2 -1.26 1.54 1.90; F3 1.53 -1.26 1.90; Mo(s) 1.68 1.66 -0.27; Mo(s) -1.14 -1.14 -0.09; Mo(s) 1.76 -1.18 -0.23; Mo(s) -1.17 1.76 -0.23"}, "run_times": ["a search for a fragment's poses with the learned potential PET-MAD (111 atoms): 723 s on 16 vCPUs (AMD EPYC).", "relaxations with a learned potential, and not DFT (111 atoms): 19 s on one shared H100.", "rev-vdW-DF2 relaxation of a slab, 5 runs (108 to 111 atoms): 56 to 334 s each on 16 vCPUs (AMD EPYC).", "rev-vdW-DF2 single point on a slab, with a search for lower electronic states, 3 runs (108 to 111 atoms): 31 to 1,487 s each on 16 vCPUs (AMD EPYC, Intel Xeon).", "r²SCAN+rVV10 single point on a slab, with a search for lower electronic states, 2 runs (108 to 111 atoms): 227 to 392 s each on 16 vCPUs (AMD EPYC, Intel Xeon).", "optB88-vdW single point on a slab, with a search for lower electronic states, 2 runs (108 to 111 atoms): 95 to 121 s each on 16 vCPUs (Intel Xeon).", "RPBE single point on a slab, with a search for lower electronic states, 2 runs (108 to 111 atoms): 66 to 122 s each on 16 vCPUs (AMD EPYC, Intel Xeon).", "rev-vdW-DF2 force constants of an adsorbate by finite differences in the DFT code (111 atoms): 315 s on 16 vCPUs (AMD EPYC)."]}